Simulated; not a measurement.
{"formula": "C8H16Cl2N4O2", "space_group": "P2_1", "property": "effective masses", "method": {"name": "r²SCAN+rVV10 without spin–orbit coupling or phonons, as the bare bands' conductivity masses, averaged over each edge's carriers at 300 K", "program": "The DFT code and BoltzTraP2 26.3.1"}, "notes": ["A carrier's mass is the harmonic mean over directions.", "The distance to the next band is the least at one k-point, among the states within 0.1 eV of the edge.", "Values are capped at 50 mₑ. A heavier mass is only rough, and the interpolation's noise can make it far too light.", "Coordinates of k are in the reciprocal axes of the conventional cell.", "The remaining notes are on the crystal's structure and ground state.", "In a crystal of molecules, the gap in r²SCAN+rVV10 was typically 35 to 45% narrower than by G₀W₀ in our tests."], "values": {"electron_mass_mₑ": 3.5, "electron_masses_by_direction_mₑ": {"along a": 2.0, "along b": 2.9, "normal to the ab plane": "over 50"}, "electron_density_of_states_mass_mₑ": 3.7, "effective_density_of_conduction_states_at_300_K_per_cm3": 1.8e+20, "conduction_bottom_at": "zone-boundary point k = (0.5, 0, 0)", "distance_to_the_next_conduction_band_eV": 0.38, "hole_mass_mₑ": 17, "hole_masses_by_direction_mₑ": {"along b": 6.3, "at 3° from [10−1]": "over 50", "at 30° from the normal to the bc plane": "over 50"}, "hole_density_of_states_mass_mₑ": 19, "effective_density_of_valence_states_at_300_K_per_cm3": 2.1e+21, "valence_top_at": "near k = (0.21, 0.17, 0.28)", "distance_to_the_next_valence_band_eV": 0.0}, "structure": {"cell": {"a": 6.748, "b": 6.519, "c": 13.076, "beta": 92.42}, "sites": [["C", "2a", 0.0634, 0.0112, 0.3071], ["C", "2a", 0.2283, 0.1102, 0.2497], ["C", "2a", 0.3078, 0.0342, 0.6718], ["C", "2a", 0.3388, 0.0582, 0.9889], ["C", "2a", 0.385, 0.0153, 0.4052], ["C", "2a", 0.3997, 0.0688, 0.0906], ["C", "2a", 0.4135, 1, 0.2914], ["C", "2a", 0.4032, 0.5527, 0.8524], ["H", "2a", 0.0121, 0.8686, 0.2711], ["H", "2a", 0.0614, 0.6115, 0.6794], ["H", "2a", 0.0313, 0.0705, 0.9273], ["H", "2a", 0.0503, 0.0248, 0.7358], ["H", "2a", 0.0964, 0.0275, 0.468], ["H", "2a", 0.1588, 0.8008, 0.4212], ["H", "2a", 0.24, 0.2746, 0.2662], ["H", "2a", 0.2811, 0.1737, 0.626], ["H", "2a", 0.2801, 0.8997, 0.623], ["H", "2a", 0.2979, 0.6623, 0.8817], ["H", "2a", 0.3438, 0.3978, 0.8635], ["H", "2a", 0.4044, 0.8386, 0.2672], ["H", "2a", 0.4055, 0.1719, 0.4327], ["H", "2a", 0.4221, 0.0431, 0.9206], ["H", "2a", 0.4624, 0.0303, 0.6995], ["H", "2a", 0.4732, 0.9088, 0.452], ["O", "2a", 0.1888, 0.0306, 0.7589], ["O", "2a", 0.4157, 0.5929, 0.7453], ["N", "2a", 0.0694, 0.0899, 0.0796], ["N", "2a", 0.1392, 0.0716, 0.9881], ["N", "2a", 0.1691, 0.9599, 0.4087], ["N", "2a", 0.2287, 0.0858, 0.1404], ["Cl", "2a", 0.1636, 0.4976, 0.4378], ["Cl", "2a", 0.2356, 0.5832, 0.1411]], "relaxed_in": "r²SCAN+rVV10", "starting_structure": "a measured one from the Crystallography Open Database"}, "ground_state": {"method": "r²SCAN+rVV10", "program": "dft", "energy_above_hull_meV_per_atom": 264, "magnetic_order": "none"}, "notes_on_the_results": {"notes": ["Electrons, whose edge lies at the zone-boundary point k = (0.5, 0, 0): 2.00 mₑ along a, 2.90 along b and over 720 normal to the ab plane, with a harmonic mean of 3.55. Their density-of-states mass, with all bands and valleys, is 3.74 mₑ. At the edge's own wavevector, the next band lies 0.62 eV higher. Among the states within 0.1 eV of the edge, that vertical distance falls to about 0.38 eV.", "Holes, whose edge lies at a point near k = (0.21, 0.17, 0.28): 6.30 mₑ along b, 73 at 3° from [10−1] and 200 at 30° from the normal to the bc plane, with a harmonic mean of 16.9. Their density-of-states mass, with all bands and valleys, is 19.0 mₑ. At the edge's own wavevector, the next band lies 0.04 eV lower. Among the states within 0.1 eV of the edge, that vertical distance falls to zero."], "on_the_method": {"known_error": "We have no test on crystals of molecules or on bands as narrow as its electrons' and holes', whose masses depend strongly on the functional, and whose real carriers often hop as small polarons."}}, "run_times": {"this_property": ["r²SCAN+rVV10 single point with band energies, 6 runs (64 atoms, 18 k-points): from 16 s (bands at 33 k-points) to 86 s (bands at 235 k-points) on 16 vCPUs, summing to 5.6 min.", "BoltzTraP2, band interpolation and Boltzmann transport (64 atoms, 10 bands, 402 irreducible k-points): 6 s on 4 vCPUs (AMD EPYC).", "Together these used 91 vCPU-minutes."]}}